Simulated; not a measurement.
{"formula": "V6O5F19", "space_group": "P1", "property": "Bader charges", "method": {"name": "r²SCAN+U+rVV10 (U = 1 eV on V), with Bader's analysis of the density", "program": "our DFT code", "known_error": "In our tests on over 100 crystals, our DFT code's and VASP's mean charges of an element differed by 0.01 e in the median, and by about 0.3 e at most, in perchlorates, where our DFT code's match a calculation with all the electrons."}, "notes": ["Sites are numbered by element in the order of the structure's list, and are given only where an element's atoms differ by 0.05 e or more.", "A Bader charge is not an oxidation state: in a salt it's usually smaller, and in an alloy it also counts how the atoms share the space.", "Our own script averages the atoms' charges, and gives any maximum of the density on a bond between two like atoms of a non-metal or metalloid to those atoms.", "The remaining notes are on the crystal's structure and ground state.", "In our tests on five chlorides and bromides, the gap in r²SCAN with a U was up to 1.5 eV too narrow. We have tested no fluoride, whose gap may be several eV too narrow.", "r²SCAN+U+rVV10 can choose the wrong magnetic order, or give one to a crystal that really has none.", "A U can give moments to a compound with one d electron that really has none, as it does the metal SrVO₃, and VO₂, whose ions really pair."], "caution": "The crystal's structure or ground state is in some doubt; see the notes after the results.", "values": {"mean_charges_e": {"V": 2.48, "O": -0.74, "F": -0.59}, "charges_of_unlike_sites_e": {"V1": 2.51, "V2": 2.5, "V3": 2.48, "V4": 2.43, "V5": 2.49, "V6": 2.48, "O1": -0.69, "O2": -0.75, "O3": -0.8, "O4": -0.69, "O5": -0.77, "F1": -0.55, "F2": -0.55, "F3": -0.56, "F4": -0.58, "F5": -0.67, "F6": -0.67, "F7": -0.56, "F8": -0.56, "F9": -0.56, "F10": -0.56, "F11": -0.55, "F12": -0.56, "F13": -0.67, "F14": -0.62, "F15": -0.67, "F16": -0.63, "F17": -0.56, "F18": -0.55, "F19": -0.55}, "mean_basin_volumes_Å3": {"V": 6.4, "O": 13.7, "F": 13.2}}, "structure": {"cell": {"a": 5.506, "b": 5.506, "c": 12.141, "alpha": 76.95, "beta": 89.47, "gamma": 87.35}, "sites": [["V", "1a", 0, 0, 0], ["V", "1a", 0.0166, 0.2584, 0.3338], ["V", "1a", 0.3981, 0.0502, 0.6669], ["V", "1a", 0.4716, 0.4715, -0.0002], ["V", "1a", 0.5243, 0.8125, 0.3336], ["V", "1a", 0.898, 0.55, 0.6671], ["O", "1a", 0.1981, 0.8573, 0.6666], ["O", "1a", 0.1984, 0.2002, 1.0004], ["O", "1a", 0.2265, 0.0462, 0.3336], ["O", "1a", 0.6981, 0.3568, 0.6672], ["O", "1a", 0.7251, 1.012, 0.3335], ["F", "1a", -0.0675, 0.2028, 0.4754], ["F", "1a", -0.0551, 0.8704, 0.1416], ["F", "1a", -0.0593, 0.5458, 0.8095], ["F", "1a", 0.1845, 0.5196, 0.3339], ["F", "1a", 0.181, 0.3425, 0.6692], ["F", "1a", 0.2075, 0.7186, 0.9985], ["F", "1a", 0.4458, 0.0389, 0.8096], ["F", "1a", 0.4346, 0.3705, 0.1444], ["F", "1a", 0.441, 0.7102, 0.4745], ["F", "1a", 0.4375, 0.5093, 0.8552], ["F", "1a", 0.4404, 0.8491, 0.1928], ["F", "1a", 0.4394, 0.189, 0.5246], ["F", "1a", 0.6811, 0.8448, 0.6648], ["F", "1a", 0.6963, 0.5318, 0.3339], ["F", "1a", 0.7152, 0.2059, 0.0013], ["F", "1a", 0.6958, 0.6952, -0.0004], ["F", "1a", 0.9459, 0.6808, 0.5245], ["F", "1a", 0.9311, 0.3447, 0.1923], ["F", "1a", 0.9422, 0.0181, 0.8579]], "relaxed_in": "r²SCAN+U+rVV10 (U = 1 eV on V)", "starting_structure": "a calculated one from the Materials Project"}, "ground_state": {"method": "r²SCAN+U+rVV10", "program": "our DFT code", "energy_above_hull_meV_per_atom": 19, "magnetic_order": "antiferromagnetic"}, "notes_on_the_results": {"notes": ["The remaining notes are on the crystal's structure and ground state.", "The crystal's relaxation moved far from the starting structure."]}, "run_times": {"this_property": ["Our DFT code, r²SCAN+U+rVV10 single point with Bader charges (60 atoms, 75 k-points, spin-polarised): 8.6 min on 16 vCPUs (Intel Xeon)."]}}